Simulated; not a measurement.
{"formula": "Mn3Ir", "space_group": "Pm-3m", "property": "relaxed structure and ground state", "method": {"name": "revPBE", "program": "dft", "in_general": "The crystal is relaxed with density functional theory in a plane-wave PAW code, using revPBE, a GGA functional, with spin. DFT starts from a learned potential's guess (PET-MAD or PET-OMat) where that lies near the starting structure, and from the starting structure too where the guess goes far. A few collinear magnetic orders are tried wherever a moment survives, and the relaxation keeps the starting symmetry unless such an order lowers it. All this is at 0 K, for perfectly ordered crystals, without zero-point energy, spin–orbit coupling, a Hubbard U or long-range dispersion forces."}, "caution": "Some of these results are doubtful; see the notes after them.", "structure": {"cell": {"a": 3.718}, "sites": [["Mn", "3c", 0, 0.5, 0.5], ["Ir", "1a", 0, 0, 0]], "relaxed_in": "revPBE", "starting_structure": "a calculated one from the Alexandria database", "before_relaxation": {"space_group": "Pm-3m", "cell": {"a": 3.694}, "sites": [["Mn", "3c", 0, 0.5, 0.5], ["Ir", "1a", 0, 0, 0]]}}, "values": {"volume_Å3_per_atom": 12.85, "density_g_per_cm3": 11.54, "formation_energy_eV_per_atom": -0.212, "band_gap_eV": 0.0, "magnetic_order": "ferrimagnetic", "net_spin_moment_μB_per_formula_unit": 1.67, "largest_atomic_spin_moment_μB": 2.86}, "notes_on_the_results": {"notes": ["Relaxed Mn₃Ir: space group Pm-3m, 4 atoms in the primitive cell, 12.85 Å³ per atom, 11.54 g/cm³", "Neighbours: Mn has 8 Mn at 2.63 Å and 4 Ir at 2.63 Å [cuboctahedron]. Ir has 12 Mn at 2.63 Å [cuboctahedron]. The shortest Ir–Ir distance is 3.72 Å.", "Formation energy: −0.212 eV per atom, from α-Mn (space group I-43m, taken as ferrimagnetic, unlike the real metal) and fcc Ir (space group Fm-3m).", "Magnetism: ferrimagnetic, with a net moment of 1.67 μB per formula unit (μ₀M = 0.378 T). Spins are opposed in 2/3 of the Mn–Mn pairs at 2.63 Å and in none at 3.72 Å. The moments within atomic spheres, whose radii are about 0.4 of each atom's shortest bond and so grow with it, are Mn 2.23 and −2.86; Ir 0.03 μB.", "This is the lowest state found from 19 collinear starts. On one structure close to the final one, rougher runs with fewer k-points give the states these energies in meV per Mn, by the share of Mn–Mn pairs that are opposed: this order (2/3 at 2.63 Å and none at 3.72 Å), −289; 2/3 at 2.63 Å and 1/3 at 3.72 Å, −201; half at 2.63 Å and 2/3 at 3.72 Å, −137; 1/3 at 2.63 Å and 1/3 at 3.72 Å, −128; parallel (1.2 μB on Mn), 0. With each relaxed and with the full k-points, this state lies 241 meV per Mn below parallel spins. The list leaves out further states, from −128 up.", "By our own fit to the orders' energies, the Mn–Mn pairs at 2.63 Å favour opposed spins, yet this order has 1/3 of them parallel. So a non-collinear order, which this search leaves out, is likely to be lower.", "Band gap (revPBE): none, so it is a metal. The density of states at the Fermi level, averaged over about 0.1 eV, is 0.79 per eV per atom. Its spin polarisation is 32%, in favour of the minority spin."], "on_the_method": {"caveats": ["Its ground state is ferrimagnetic by opposed spins, unequal in size or number, on sites that are all alike in the starting structure."]}}, "run_times": {"this_calculation": ["revPBE single point, 24 runs: from 4 s (4 atoms, 256 k-points, spin-polarised) to 28 s (8 atoms, 432 k-points, spin-polarised, light settings) on 4 vCPUs (AMD EPYC), summing to 3.5 min.", "revPBE relaxation, 6 runs (spin-polarised): from 6 s (4 atoms, 686 k-points, 4 steps) to 24 s (4 atoms, 4,394 k-points, 5 steps) on 4 vCPUs (AMD EPYC), summing to 96 s.", "revPBE relaxation, 3 runs (4 atoms, 3,888 k-points, spin-polarised): from 8 s (4 steps) to 11 s (5 steps) on 16 vCPUs (AMD EPYC), summing to 28 s.", "revPBE single point, 2 runs (4 atoms, 256 k-points, spin-polarised): 5 to 18 s each on 4 vCPUs (AMD EPYC).", "revPBE single point with band energies (4 atoms, 3,888 k-points, bands at 370 k-points, spin-polarised): 32 s on 4 vCPUs (Intel Xeon).", "Together these used 31 vCPU-minutes."]}}